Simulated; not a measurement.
{"step": "BF* + H* → HF* + B*", "face": "Rh(211)", "about": "Part of a network of reactions for the thermal atomic layer deposition of Rh on itself. The slab was cut from the crystal at rev-vdW-DF2's lattice (a = 3.811 Å), and is 8.4 Å thick, with its lowest 50% of atoms held. It has (111) terraces three atoms wide, between (100) steps. In rev-vdW-DF2's tests of this slab with Cl, CO and an adatom, a finer k-mesh than the energies' moved an energy of adsorption by up to 0.02 eV (1.3%), a wider cell (where the site was the same) by 0.006 eV (0.4%), and more held layers by 0.03 eV (1.7%), where the percentages are of those energies' mean size. The clean slab has no moment in rev-vdW-DF2, but r²SCAN+rVV10 has a magnetic state that is 2 meV an atom lower, which isn't used.", "method": "Plane-wave PAW DFT in our DFT code. rev-vdW-DF2 made the structures and vibrations, from starts that learned potentials proposed, and r²SCAN+rVV10, optB88-vdW and RPBE are single points on those structures. optB88-vdW is close kin to rev-vdW-DF2, so their agreement shows little, and RPBE has no dispersion, so it binds large fragments too weakly. A star marks what is adsorbed. Each fragment is alone in its cell on a clean face, where a film that grows is crowded and rough. Energies are electronic, with no zero-point energy unless they say so. The slab is Rh72, with its lowest 36 atoms held, in a cell of 1.07 nm² by 22.5 Å, with a dipole correction. Its k-mesh is 2×2 shifted for structures and 3×3 for energies, which are extrapolated from a Gaussian smearing of 0.2 eV. Each energy had a search for lower electronic states. rev-vdW-DF2's also tested for a magnet, and the other methods have spin only where it found one. Wavenumbers are with the slab held still, so by the reduced mass the stretch of a bond to one of its atoms is too low, by up to about half where that atom is much the lighter. Reactants and products are each at their lowest found, and apart, from runs that aren't among those timed here. Atoms count as bonded within 1.22 times the sum of their covalent radii plus 0.1 Å, and hollows of different stacking aren't told apart.", "search": "The learned potential PET-MAD began 18 scans and 40 guesses with the bonds half made, and refined the lowest, which it also tried at 24 other places. Another learned potential climbed from 32 copies of the lowest tops. DFT tried 2 of the lowest paths, and a lower one may exist. Moves between sites and conformers are taken to be faster than the step. One calculator jumped between all these structures, which is the likely cause of any warning on its trajectory's energy.", "known_errors": ["Against 15 barriers of small molecules on Ru, Rh, Ir and NiAl, derived from measurements (three are those of functionals that match molecular beams, one of them RPBE), the mean absolute error was 0.41 eV (46% of the mean size) in rev-vdW-DF2, 0.50 (55%) in r²SCAN+rVV10, 0.35 (39%) in optB88-vdW and 0.16 (18%) in RPBE. On average rev-vdW-DF2 put the 7 from the gas 0.56 eV (77%) too low, the 5 splittings on the surface 0.29 eV (31%) too low and the 3 recombinations 0.28 eV (22%) too high. In rev-vdW-DF2, 29 differences between them of over 0.2 eV (0.87 on average) were 58% off, and 86% had the right sign. So rev-vdW-DF2 missed our pass mark (0.2 eV and 25%, with differences under 50% off and 85% right in sign). RPBE met it. Trends between faces are barely tested. No measured case had a halogen, a precursor or a large ligand, or was on Mo or a silicide.", "A random 162 steps were searched again on PET-MAD alone, about three times as hard and from another seed. In rev-vdW-DF2 its top was over 0.1 eV lower (about 14% of a typical barrier) in 24, and that much higher in 11. Only 10 of the lower ones were converged saddles that lead to the products, and those were at most 0.5 eV lower.", "As a test of the program alone, VASP made r²SCAN+rVV10 single points on the same structures for 1099 steps of smaller fragments without spin. Its barriers differed from our DFT code's by a mean 0.004 eV (0.6% of their mean size), and by at most 0.03."], "outcome": "The top is a saddle that was converged on DFT's forces, with a negative curvature along its mode. DFT relaxations from its two sides gave the structures before and after it. Those could stop at 0.05 eV/Å, so either may be a shelf and no true minimum.", "top_above_the_reactants_eV": {"rev-vdW-DF2": 1.87, "r²SCAN+rVV10": 2.03, "optB88-vdW": 1.93, "RPBE": 1.89, "range": "0.16 eV, 8% of their mean size (0.16 eV without RPBE)"}, "reaction_energy_eV": {"rev-vdW-DF2": 1.46, "r²SCAN+rVV10": 1.49, "optB88-vdW": 1.51, "RPBE": 1.36, "range": "0.15 eV, 10% of their mean size (0.05 eV without RPBE)", "signs": "agree"}, "rates": {"about": "By transition-state theory, at kT/h over the highest in free energy of the top and the two sides, with no tunnelling, diffusion or count of equivalent paths. Where two fragments meet, a constant is per site, and is to be multiplied by both coverages. The adsorbate's atoms vibrate harmonically on a rigid slab, with imaginary modes and those under 50 cm⁻¹ raised to that, which understates the entropy of what is loosely bound.", "°C": [200, 300, 400], "forward": {"rev-vdW-DF2_zero_point_change_to_the_top_eV": -0.01, "rev-vdW-DF2_prefactor_over_the_top_at_300_°C_per_s": "7.0e+12", "log10_rate_constant_per_s": {"rev-vdW-DF2": [-7.0, -3.5, -1.0], "r²SCAN+rVV10": [-8.7, -4.9, -2.2], "optB88-vdW": [-7.7, -4.0, -1.5], "RPBE": [-7.3, -3.7, -1.2], "range": [1.7, 1.4, 1.2], "range_without_RPBE": [1.7, 1.4, 1.2]}}, "backward": {"rev-vdW-DF2_zero_point_change_to_the_top_eV": -0.06, "rev-vdW-DF2_prefactor_over_the_top_at_300_°C_per_s": "6.0e+11", "log10_rate_constant_per_s": {"rev-vdW-DF2": [8.1, 8.7, 9.2], "r²SCAN+rVV10": [6.7, 7.5, 8.2], "optB88-vdW": [8.0, 8.6, 9.1], "RPBE": [6.7, 7.6, 8.2], "range": [1.4, 1.2, 1.0], "range_without_RPBE": [1.4, 1.2, 1.0]}}}, "in_rev-vdW-DF2": {"apart": {"BF*": "B to 4 Rh", "H*": "H to 2 Rh", "B*": "B to 5 Rh", "HF*": "no bond to the slab"}, "along_the_path": {"before": {"eV_against_the_top_on_the_structures_mesh": -1.79, "parting_B1–F2_Å": 1.34, "forming_F2–H3_Å": 3.52, "bonded": "B to 4 Rh; H to 3 Rh"}, "top": {"eV_against_the_top_on_the_structures_mesh": 0.0, "parting_B1–F2_Å": 1.77, "forming_F2–H3_Å": 1.02, "bonded": "B to 4 Rh"}, "after": {"eV_against_the_top_on_the_structures_mesh": -0.26, "parting_B1–F2_Å": 4.09, "forming_F2–H3_Å": 0.95, "bonded": "B to 5 Rh"}}, "at_the_top": {"bonds_to_the_slab_Å": {"B1–Rh(s)": [2.1, 2.1, 2.12, 2.12]}, "own_bonds_Å": {"B1–F2": 1.77, "F2–H3": 1.02}, "bader_charge_e": 0.32, "bader_charges_e": {"B1": 0.46, "F2": -0.72, "H3": 0.58}, "work_function_eV": {"clean": 5.15, "with_it": 5.18}, "d_band_centre_of_the_bonded_atoms_when_clean_eV": -1.73, "largest_move_of_a_slab_atom_Å": 0.06, "wavenumbers_cm-1": "217i 90 187 345 376 443 463 768 2174", "structure_Å": "B1 0.00 0.00 0.14; F2 0.61 0.75 1.62; H3 1.19 1.45 1.14; Rh(s) -0.63 1.37 -1.33; Rh(s) 1.47 -0.35 -1.33; Rh(s) -2.08 -0.40 0.04; Rh(s) 0.03 -2.11 0.04"}}, "run_times": ["a search for a fragment's poses with the learned potential PET-MAD (74 atoms): 146 s on 16 vCPUs (AMD EPYC).", "a search for a step's saddles with the learned potential PET-MAD (75 atoms): 1,094 s on 16 vCPUs (AMD EPYC).", "rev-vdW-DF2 search for a saddle and its ends in our DFT code, with the learned potential PET-MAD choosing the steps (75 atoms): 575 s on 16 vCPUs (AMD EPYC).", "rev-vdW-DF2 relaxation of a slab in our DFT code (72 atoms): 34 s on 16 vCPUs (AMD EPYC).", "rev-vdW-DF2 single point on a slab in our DFT code, with a search for lower electronic states, 3 runs (72 to 75 atoms): 15 to 287 s each on 16 vCPUs (AMD EPYC).", "r²SCAN+rVV10 single point on a slab in our DFT code, with a search for lower electronic states, 2 runs (72 to 75 atoms): 139 to 183 s each on 16 vCPUs (AMD EPYC).", "optB88-vdW single point on a slab in our DFT code, with a search for lower electronic states, 2 runs (72 to 75 atoms): 33 to 64 s each on 16 vCPUs (AMD EPYC, Intel Xeon).", "RPBE single point on a slab in our DFT code, with a search for lower electronic states, 2 runs (72 to 75 atoms): 38 to 161 s each on 16 vCPUs (AMD EPYC, Intel Xeon).", "searches for saddles and their ends with a learned potential, and not DFT (75 atoms): 30 s on one shared H100.", "rev-vdW-DF2 force constants of an adsorbate by finite differences in our DFT code (75 atoms): 244 s on 16 vCPUs (AMD EPYC)."]}